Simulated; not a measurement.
{"formula": "Mg2Ir3PtSn4", "space_group": "P-4m2", "property": "electric field gradients and quadrupole couplings", "method": {"name": "r²SCAN", "program": "dft", "known_error": "These runs use's own PAW data, which differ from the ground state's."}, "notes": ["The gradients are for atoms at rest. Vzz is the tensor's principal value of largest size. A coupling is the size of eQVzz/h, for the isotope's tabulated quadrupole moment Q (Stone, IAEA, INDC(NDS)-0833, 2021). A site's number counts its element's sites in the structure's order.", "Spin–orbit coupling is left out, which can move the gradients at and beside Pt, Ir and Sn. In our tests it moved some heavy elements' by next to nothing, and Bi's in Bi₂Se₃ by over half.", "We haven't compared a gradient at Pt with measurement, so the known error doesn't cover it."], "caution": "Some of these results are doubtful; see the notes after them.", "values": {"sites": {"Mg": {"Vzz_1e21_V_per_m2": 1.94, "asymmetry": 0.03, "isotope": "25Mg", "quadrupole_coupling_size_MHz": 9.31, "highest_NQR_line_MHz": 2.79}, "Pt": {"Vzz_1e21_V_per_m2": 22.8, "asymmetry": 0.0}, "Ir1": {"Vzz_1e21_V_per_m2": 15.3, "asymmetry": 0.0, "Vzz_axis": "along c", "isotope": "191Ir", "quadrupole_coupling_size_MHz": 302, "highest_NQR_line_MHz": 151}, "Ir2": {"Vzz_1e21_V_per_m2": -14.5, "asymmetry": 0.12, "Vzz_axis": "along c (towards a neighbouring Sn)", "isotope": "191Ir", "quadrupole_coupling_size_MHz": 286, "highest_NQR_line_MHz": 143}, "Sn1": {"Vzz_1e21_V_per_m2": -9.01, "asymmetry": 0.0}, "Sn2": {"Vzz_1e21_V_per_m2": -9.04, "asymmetry": 0.0}, "Sn3": {"Vzz_1e21_V_per_m2": -18.4, "asymmetry": 0.45}}}, "structure": {"cell": {"a": 4.163, "c": 11.781}, "sites": [["Mg", "2g", 0, 0.5, 0.275], ["Pt", "1a", 0, 0, 0], ["Ir", "1b", 0.5, 0.5, 0], ["Ir", "2g", 0, 0.5, 0.6426], ["Sn", "1c", 0.5, 0.5, 0.5], ["Sn", "1d", 0, 0, 0.5], ["Sn", "2g", 0, 0.5, 0.8623]], "relaxed_in": "r²SCAN", "starting_structure": "a guess, made by putting other elements into a known structure and scaling its cell"}, "ground_state": {"method": "r²SCAN", "program": "dft", "energy_above_hull_meV_per_atom": 258, "magnetic_order": "none"}, "notes_on_the_results": {"notes": ["By Löwdin's projections in the DFT code, Ir1's d orbitals hold 8.24 electrons, and dxy + dx²−y² − (dxz + dyz)/2 − dz² is −0.15, with z along the axis of Vzz; Ir2's d orbitals hold 8.39 electrons, and dxy + dx²−y² − (dxz + dyz)/2 − dz² is +0.08, with z along the axis of Vzz. These counts move charge from anions to cations, so they compare only between sites with like neighbours, and to about 0.03 electron. A positive imbalance makes Vzz more positive, but uneven p orbitals, which aren't counted, often outweigh it.", "The gradient at Pt is what is left of large parts that cancel.", "The gradient at Ir1 and Ir2 is less sure than the known error says.", "At Mg, Pt, Sn1, Sn2 and Sn3, a coarser mesh of k-points may change the gradient by up to a quarter, or by 0.04 × 10²¹ V/m² where it is small."]}, "run_times": {"this_property": ["r²SCAN single point with electric field gradients (10 atoms, 1,960 k-points): 2.7 min on 4 vCPUs (Intel Xeon).", "r²SCAN single point with electric field gradients on a coarser k-mesh as a check (10 atoms, 968 k-points): 78 s on 4 vCPUs (Intel Xeon).", "r²SCAN single point (10 atoms, 432 k-points): 39 s on 4 vCPUs (AMD EPYC).", "Together these used 19 vCPU-minutes."]}}